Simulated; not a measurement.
{"formula": "Re2P", "space_group": "Pnma", "property": "the elastic constants, and the bulk, shear and Young's moduli", "method": {"name": "small strains, starting from the crystal as relaxed in r²SCAN+D3", "program": "our DFT code", "run_in": "r²SCAN+D3", "as_run": ["Our DFT code strained the relaxed crystal, in r²SCAN+D3."], "in_general": "The cell is strained slightly along each independent direction, its atoms are relaxed, and the elastic constants are read from the stresses, in the ground state's own method and magnetic order. The moduli are Hill's means for a dense polycrystal at 0 K. They say how a perfect crystal gives at first, and nothing of when it yields or breaks. Our DFT code, VASP or ABINIT gives the forces and stresses, and our own scripts fit the constants to them. Outside our DFT code they also relax the atoms, and they correct VASP's stress for its cutoff."}, "notes": ["Our DFT code strained the relaxed crystal, in r²SCAN+D3."], "structure": {"cell": {"a": 5.515, "b": 2.932, "c": 10.01}, "sites": [["Re", "4c", 0.146, 0.25, 0.2135], ["Re", "4c", 0.1752, 0.25, 0.9353], ["P", "4c", 0.0984, 0.25, 0.6019]], "relaxed_in": "r²SCAN+D3", "starting_structure": "a measured one from the Crystallography Open Database"}, "values": {"bulk_modulus_in_GPa": 326, "shear_modulus_in_GPa": 203, "Young's_modulus_in_GPa": 505}, "notes_on_the_results": {"notes": ["Elastic constants in GPa (atoms relaxed under strains of about 2%, x along a and y in the plane of a and b): C₁₁ = 693, C₁₂ = 220, C₁₃ = 209, C₂₂ = 539, C₂₃ = 168, C₃₃ = 543, C₄₄ = 232, C₅₅ = 204, C₆₆ = 194.", "A polycrystal, by Hill's mean: bulk modulus 326 GPa, shear modulus 203 GPa, Young's modulus 505 GPa, Poisson's ratio 0.24."]}, "run_times": {"this_calculation": ["Our DFT code, r²SCAN+D3 relaxation in a fixed cell for the elastic constants, 6 runs (12 atoms, 1,932 k-points): from 2.4 min to 3.7 min (both of those: 6 steps) on 16 vCPUs, summing to 18 min."]}}